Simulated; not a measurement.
{"formula": "K3CeBi3S8", "space_group": "R-3m", "property": "refractive index and optical absorption", "method": {"name": "r²SCAN+rVV10 by independent particles, moved to HSE06's gap, without excitons, local fields, phonons or spin–orbit coupling", "program": "dft", "known_error": "In our tests on 54 crystals with direct gaps over 1.2 eV, it missed the refractive index measured below the gap by 3% on average, while Abbe numbers were about a quarter too high, and absorption near the edge was often only half the measured."}, "notes": ["If p, d or f levels of Bi form a band edge, spin–orbit coupling mixes them, which can brighten a weak or forbidden transition, though not one that parity forbids, and can shrink the spread between polarisations. r²SCAN+rVV10 misplaces the f levels of Ce, so the transitions from or to them are unreliable.", "The onsets share the error of HSE06's gap. In our three tests on gaps that end in an empty f level, HSE06 without spin–orbit coupling lay 0 to 1.1 eV above the measured optical gap.", "Coordinates of k are in the reciprocal axes of the conventional cell.", "The remaining notes are on the crystal's structure and ground state.", "r²SCAN leaves the 4f electron of trivalent Ce at the Fermi level, which can make an insulator a metal. A partly filled 4f shell has several states in r²SCAN, and a calculation can end in one that is up to 0.1 eV per atom above the lowest."], "caution": "Some of these results are doubtful; see the notes after them.", "values": {"refractive_index_at_long_wavelengths": 2.5, "electronic_permittivity": 6.23, "refractive_index_at_589_nm": 2.69, "refractive_index_at_589_nm_by_polarisation": {"across c": 2.81, "along c": 2.44}, "birefringence_at_long_wavelengths": 0.27, "birefringence_at_589_nm": 0.375, "abbe_number": null, "onset_of_direct_absorption_at_1_per_μm_eV": 2.52, "onset_above_band_gap_eV": 0.28, "onset_of_direct_absorption_at_10_per_μm_eV": 3.22, "direct_absorption_at_589_nm_per_μm": 0, "efficiency_of_an_ideal_solar_cell_0.5_μm_thick_by_direct_absorption_percent": 11.5}, "structure": {"cell": {"a": 8.154, "c": 22.242}, "sites": [["K", "9d", 0.5, 0, 0.5], ["Ce", "3a", 0, 0, 0], ["Bi", "9e", 0.5, 0, 0], ["S", "6c", 0, 0, 0.2622], ["S", "18h", 0.1618, 0.8382, 0.0679]], "relaxed_in": "r²SCAN+rVV10", "starting_structure": "a calculated one from the Alexandria database"}, "ground_state": {"method": "r²SCAN+rVV10", "program": "dft", "energy_above_hull_meV_per_atom": 25, "magnetic_order": "none"}, "notes_on_the_results": {"notes": ["Every transition is moved up by 1.02 eV, which makes the least direct gap 2.27 eV, as in HSE06. The band gap in HSE06 is 2.24 eV, and without phonons nothing is absorbed between the two.", "The transition across r²SCAN+rVV10's least direct gap, at the zone-boundary point k = (0.5, 0, 0.5), is forbidden or nearly so: its Kane energy 2|p|²/m is under 0.01 eV. The first transition at that point whose mean Kane energy is 1 eV or more lies 1.50 eV higher.", "Some polarisation reaches 1 per μm at 2.50 eV, and at 3.21 eV all of them do, a spread of 0.71 eV. By axis, it is first reached at 2.50 eV across c and 3.21 eV along c.", "Up to 9 eV, the mean ε₂, smoothed by 0.1 eV, has peaks of 2.2 at 3.4 eV, 15 at 5.0 eV, 13 at 5.7 eV and 3.6 at 7.7 eV.", "The mean index rises by 0.2158 from 656 to 486 nm, for an Abbe number of 7.8, which doesn't count, since the crystal absorbs at or near those wavelengths.", "Sunlight (AM1.5G) offers 9.9 mA/cm² above the band gap of 2.24 eV, of which a film 500 nm thick on a mirror, with no reflection at its front, absorbs 6.4. With only the radiative loss of a perfect absorber with that gap, a film's efficiency would be 11.5%.", "Spin–orbit coupling, which is left out, narrows the least direct gap by 0.14 eV, and may move the onsets by as much.", "The remaining notes are on the crystal's structure and ground state.", "Spin–orbit coupling narrows the gap in r²SCAN+rVV10 little, if at all. In our tests on such compounds of Pb, Bi or Po, that gap was typically 20 to 30% narrower than HSE06's, which may itself be too wide.", "Its Ce comes out tetravalent, with no moment, which is doubtful in a compound without N, O, F or Cl: in our tests Ce was trivalent in all 30 such compounds that had a gap and a measured structure, though most of their formulas ask for that. So the real crystal, if it exists, may have moments on Ce, and then a narrower gap or none, whatever the method's usual error."]}, "run_times": {"this_property": ["HSE06 single point with band energies (15 atoms, 50 k-points, bands at 3 k-points): 3.5 min on 16 vCPUs (Intel Xeon).", "r²SCAN+rVV10 single point with independent-particle optics (15 atoms, 50 k-points, 154 bands, k·p interpolation between the k-points): 87 s on 4 vCPUs (Intel Xeon).", "r²SCAN+rVV10 single point with independent-particle optics (15 atoms, 50 k-points, 1 k-point for the optics, 36 empty bands): 57 s on 4 vCPUs (Intel Xeon).", "Together these used 65 vCPU-minutes."]}}